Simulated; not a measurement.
{"formula": "Y5Cu4Zn", "space_group": "P4/mmm", "property": "plasma frequency and Fermi velocity", "method": {"name": "r²SCAN", "program": "The DFT code and BoltzTraP2 26.3.1", "known_error": "In our tests on 28 metals, its plasma frequencies missed the measured ones by 13% in the median and were mostly too high, most of all in the magnets Fe and FeSn, at 1.7 and 2.6 times the measured."}, "notes": ["BoltzTraP2 interpolated the bands from 266 irreducible k-points. The sums over the Fermi surface are at 300 K, without spin–orbit coupling. The plasma frequency is Drude's, unscreened. All electrons are taken to have one mean free path λ, which isn't calculated. Correlations that make electrons heavier are left out."], "values": {"plasma_frequency_eV": 4.49, "rms_fermi_velocity_1e5_m_per_s": 5.45, "resistivity_times_mean_free_path_1e-16_ohm_m2": 13.5, "lowest_plasma_frequency_eV": 4.1, "highest_plasma_frequency_eV": 4.68, "resistivity_times_mean_free_path_along_best_axis_1e-16_ohm_m2": 12.4, "resistivity_times_mean_free_path_along_worst_axis_1e-16_ohm_m2": 16.8}, "structure": {"cell": {"a": 3.479, "c": 17.455}, "sites": [["Y", "1a", 0, 0, 0], ["Y", "2g", 0, 0, 0.198], ["Y", "2g", 0, 0, 0.3951], ["Cu", "2h", 0.5, 0.5, 0.0983], ["Cu", "2h", 0.5, 0.5, 0.2979], ["Zn", "1d", 0.5, 0.5, 0.5]], "relaxed_in": "r²SCAN", "starting_structure": "a calculated one from the Alexandria database"}, "ground_state": {"method": "r²SCAN", "program": "dft", "energy_above_hull_meV_per_atom": 18, "magnetic_order": "none"}, "notes_on_the_results": {"notes": ["The plasma frequency is 4.68 eV in the ab plane and 4.10 along c, with a root mean square of 4.49. On their own k-mesh, these sums have 0.55 states per eV and atom at the Fermi level.", "The resistivity times λ is 12.4 × 10⁻¹⁶ Ω m² in the ab plane and 16.8 along c, with a harmonic mean of 13.5."]}, "run_times": {"this_property": ["r²SCAN single point with band energies (10 atoms, 256 k-points, bands at 56 k-points): 22 s on 4 vCPUs (AMD EPYC).", "r²SCAN single point with band energies, 4 runs (10 atoms, 256 k-points): from 11 s (bands at 120 k-points) to 19 s (bands at 320 k-points) on 16 vCPUs (AMD EPYC), summing to 57 s.", "BoltzTraP2, band interpolation and Boltzmann transport, 3 runs (10 atoms, 9 bands): from 6 s (56 irreducible k-points) to 8 s (266 irreducible k-points) on 4 vCPUs (AMD EPYC), summing to 21 s.", "Together these used 18 vCPU-minutes."]}}